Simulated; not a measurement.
{"formula": "Zr2CuGe2", "space_group": "C2/m", "property": "relaxed structure and formation energy", "method": {"name": "r²SCAN", "program": "dft", "known_error": "On alloys and other crystals with few anions or none in our tests, it missed measured formation enthalpies by 0.05 eV per atom and volumes by 1.5% on average. Its competing phases and elements may have used any of our builds. Put on one zero, their energies agreed within 0.13 meV per atom in nine of ten, but about one magnetic run in fifty ended in another state."}, "notes": ["A learned potential took the relaxation's first steps, and DFT finished it. No distortion of lower symmetry was looked for, except any that an order of spins or orbitals brings, so the crystal may be unstable against one.", "The hull is built from a list of measured and predicted phases of these elements, in the same method. Most of those were relaxed by a learned potential and then loosely by DFT, which in a few left the potential's cell as it was.", "In our tests the cohesive energies of 22 transition metals missed by 0.4 eV per atom on average, and a compound carries its elements' errors in proportion.", "The states at the Fermi level are averaged over about 0.1 eV.", "A label such as Zr1 counts that element's sites, in the structure's order.", "The formation energy is relative to ω-Zr (lower in r²SCAN than its usual form), fcc Cu and diamond Ge.", "Our list of phases has no other structure of this formula, so none was compared."], "values": {"formation_energy_eV_per_atom": -0.72, "energy_above_hull_meV_per_atom": 16, "cohesive_energy_eV_per_atom": 5.33, "band_gap_eV": 0.0, "states_at_fermi_level_per_eV_per_atom": 0.44, "unenhanced_sommerfeld_coefficient_mJ_per_K2_per_mol_of_atoms": 1.03, "density_g_per_cm3": 7.55, "volume_Å3_per_atom": 17.22, "magnetic_order": "none", "dimensions_of_bonding": 3, "is_polar": false, "nearest_neighbours_Å": {"Cu–Ge": 2.37, "Zr–Ge": 2.78}, "neighbours": {"Zr1": "6 Ge (2 at 2.78, 2 at 2.89 and 2 at 2.90 Å), 4 Cu (2 at 2.89, 1 at 2.96 and 1 at 3.29 Å) and 5 Zr at 3.35 to 3.75 Å [1 more Ge at 3.32 Å]", "Zr2": "6 Ge at 2.80 to 3.01 Å, 2 Cu at 2.95 Å and 7 Zr at 3.42 to 3.75 Å", "Cu": "4 Ge (2 at 2.37, 1 at 2.43 and 1 at 2.54 Å) and 6 Zr at 2.89 to 3.29 Å", "Ge1": "3 Cu (2 at 2.37 and 1 at 2.54 Å), 1 Ge at 2.65 Å and 5 Zr (1 at 2.84, 2 at 2.89 and 2 at 2.90 Å)", "Ge2": "1 Cu at 2.43 Å, 1 Ge at 2.54 Å and 7 Zr at 2.78 to 3.01 Å"}, "shortest_distances_of_other_pairs_Å": {"Cu–Cu": 3.43}, "lowest_mixture_of_other_formulas": [{"formula": "ZrCuGe", "space_group": "I4/mmm", "share_of_atoms": 0.6, "formation_energy_eV_per_atom": -0.643, "structure_is_by_analogy": true}, {"formula": "ZrGe", "space_group": "Pnma", "share_of_atoms": 0.4, "formation_energy_eV_per_atom": -0.875, "structure_is_from": "the Materials Project"}], "energy_above_that_mixture_meV_per_atom": 16}, "structure": {"cell": {"a": 10.166, "b": 3.907, "c": 9.754, "beta": 117.25}, "sites": [["Zr", "4i", 0.0076, 0, 0.175], ["Zr", "4i", 0.1919, 0, 0.6073], ["Cu", "4i", 0.2917, 0, 0.1593], ["Ge", "4i", 0.3534, 0, 0.9347], ["Ge", "4i", 0.4692, 0, 0.6124]], "relaxed_in": "r²SCAN", "before_relaxation": {"source": "a calculated one from the Alexandria database", "space_group": "C2/m", "cell": {"a": 10.227, "b": 3.934, "c": 9.805, "beta": 117.22}, "sites": [["Zr", "4i", 0.0079, 0, 0.1752], ["Zr", "4i", 0.1915, 0, 0.6068], ["Cu", "4i", 0.292, 0, 0.1597], ["Ge", "4i", 0.3539, 0, 0.9347], ["Ge", "4i", 0.4681, 0, 0.6122]]}}, "notes_on_the_results": {"notes": ["The relaxed crystal is itself among the listed phases, one from Alexandria.", "No lower state came from starting with parallel or opposed spins."]}, "run_times": {"relaxation_and_ground_state": ["The learned potential PET-MAD, first guess at the structure, which DFT may not use (10 atoms): 10 s on 4 vCPUs (Intel Xeon).", "r²SCAN single point, 12 runs: from 13 s (10 atoms, 240 k-points, light settings) to 66 s (10 atoms, 240 k-points, spin-polarised, light settings) on 4 vCPUs, summing to 5.5 min.", "r²SCAN relaxation (10 atoms, 240 k-points, 5 steps): 33 s on 4 vCPUs (Intel Xeon 6975P-C).", "r²SCAN relaxation (10 atoms, 540 k-points, 5 steps): 35 s on 16 vCPUs (AMD EPYC).", "r²SCAN single point with band energies (10 atoms, 288 k-points, bands at 346 k-points): 33 s on 4 vCPUs (AMD EPYC).", "Together these used 37 vCPU-minutes."]}}